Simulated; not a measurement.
{"formula": "Rh3Zn2Ga", "space_group": "P4/mmm", "property": "optical response and colour of a metal", "method": {"name": "r²SCAN", "program": "dft", "known_error": "In our tests on 21 metals, its reflectance near 633 nm missed the measured one by 4 percentage points in the median, but by 19 to 28 in copper, TiN and AuAl₂, and in an earlier test by 38 in VN."}, "notes": ["The spectrum is that of independent particles, without local fields or spin–orbit coupling. The free electrons' damping isn't calculated, but taken as 0.1 eV. The transitions between bands are smeared by 0.1 eV, and their lifetimes, which would smooth peaks and dips, are left out.", "A reflectance is a flat surface's at normal incidence, and the colour is that of its mirror reflection in daylight. They and ε are means over polarisations. The film is free-standing and has that mean ε, and the sunlight is AM1.5G. The sphere is far smaller than the wavelength, and a value for a range is a mean over photon energy.", "The lowest plasmon is taken as the first energy at which ε₁ rises through zero with an ε₂ under 2, or under 5 if that zero is sharp. The strongest peak of energy loss can lie far higher. Over 8 eV ε₁ often grazes zero, so the plasmon can be many eV wide, and another zero could have counted. Its energy hasn't been tested against measurement."], "structure": {"cell": {"a": 2.988, "c": 8.964}, "sites": [["Rh", "1a", 0, 0, 0], ["Rh", "2g", 0, 0, 0.3369], ["Zn", "2h", 0.5, 0.5, 0.1639], ["Ga", "1d", 0.5, 0.5, 0.5]], "relaxed_in": "r²SCAN", "starting_structure": "a calculated one from the Alexandria database"}, "values": {"unscreened_plasma_energy_of_free_electrons_eV": 6.22, "least_unscreened_plasma_energy_over_polarisations_eV": 5.83, "polarisation_of_plasmon_and_onset": "none, as they are those of the mean ε", "lowest_plasmon_eV": 19.17, "interband_onset_eV": null, "reflectance_percent": {"450 nm": 50, "550 nm": 50, "633 nm": 48, "650 nm": 48}, "permittivity_at_633_nm": {"ε1": 0.54, "ε2": 15}, "interband_ε2": {"0.5 eV": 29, "0.75 eV": 14, "1 eV": 14, "1.25 eV": 13, "1.5 eV": 12, "2 eV": 15, "3 eV": 12, "5 eV": 4.5}, "colour_CIELAB": {"L*": 76, "a*": -1, "b*": 0, "C*": 2}, "sunlight_absorbed_by_an_opaque_piece_percent": 40, "daylight_through_a_10_nm_film_percent": 28, "width_of_hyperbolic_range_eV": 0.0, "absorption_of_a_small_sphere_in_water_um2_per_um3": {"400 to 700 nm": 18, "700 to 1350 nm": 8.1}, "mean_interband_ε2_from_800_to_2500_nm": 15}, "ground_state": {"method": "r²SCAN", "program": "dft", "energy_above_hull_meV_per_atom": 12, "magnetic_order": "none"}, "notes_on_the_results": {"notes": ["The free electrons' plasma energy is 6.22 eV (6.4 across c and 5.8 along c). The mean ε₁ first rises through zero at 1.83 eV, but with an ε₂ of 15 that is too damped to count as a plasmon. The lowest zero that is sharp, or has little loss, is the plasmon at 19.17 eV.", "Up to 8 eV, the mean ε₂ of the transitions between bands has local peaks of 16 at 2.2 eV and 8.0 at 6.0 eV. It is already over 1 at 0.3 eV, the lowest energy that is looked at, so no onset is given. A clear window, in which it stays under 1 just above the plasmon, is looked for only where the plasmon lies under 5 eV.", "Between 0.5 and 5 eV, a small sphere of it in water absorbs with its most prominent peak at 4.43 eV, where its cross-section for each volume is 67 μm² per μm³ and ε is −0.47 + 5.2i. The sphere's plasmon needs ε₁ near −3.5 and a small ε₂.", "From 1.82 eV to 1.87 eV, ε₁ is negative for one polarisation and positive for another. But to count as hyperbolic it has to be larger in size than ε₂ in both, and no such range is 0.05 eV wide. Within that stretch it comes nearest at 1.84 eV, where ε is 0.16 + 15i across c and −0.21 + 15i along c.", "The remaining notes are on the crystal's structure and ground state.", "The crystal lies 12 meV per atom above another structure of this formula, one built by analogy with a form of Sc₂Rh₃Ga, in space group P-3m1."]}, "run_times": {"this_property": ["r²SCAN single point with independent-particle optics (6 atoms, 726 k-points, 363-point k-mesh for the optics, 86 bands, k·p interpolation between the k-points): 46 s on 4 vCPUs (AMD EPYC)."]}}